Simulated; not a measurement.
{"formula": "Ba4US6", "space_group": "R-3c", "property": "altermagnetism and spin splitting", "method": {"name": "r²SCAN+rVV10", "program": "dft", "known_error": "Its classing of a given order agreed with a second analysis for all 137 antiferromagnets in our tests, and r²SCAN overstated the largest splitting by 40% in the one metal that we set against photoemission (Yang et al., arXiv:2405.12575)."}, "notes": ["These values belong to the calculated collinear order, which may well not be the real one, and another order would have others.", "The splittings leave out spin–orbit coupling, and are between each band and the same band of the other spin at its k-point. A mean splitting is over a mesh of 251 k-points that is skewed to keep off the planes where symmetry allows no splitting. Bands are paired in order of energy, which understates a splitting where they cross.", "The remaining notes are on the crystal's structure and ground state.", "A partly filled 5f shell has several states in r²SCAN, and a calculation can end in one that is up to 0.1 eV per atom above the lowest, with another gap and another ranking of the magnetic orders.", "The moments on uranium are the spins alone, without the orbital moment, which opposes the spin and is usually as large or larger. The real moments on uranium, and their order, may be quite different, or they may vanish.", "r²SCAN puts the filled 5f levels of uranium too high and the empty ones too low, so the real gap may be much wider than r²SCAN's.", "With spin–orbit coupling a gap in r²SCAN+rVV10 is usually too narrow, so it needn't be nearer the real one than the gap without.", "r²SCAN+rVV10 can choose the wrong magnetic order, or give one to a crystal that really has none."], "caution": "Some of these results are doubtful; see the notes after them.", "values": {"is_altermagnet": true, "largest_spin_moment_within_a_sphere_μB": 1.9, "wave_type": "g", "mean_splitting_in_the_top_1_eV_of_filled_states_eV": 0.0, "mean_splitting_in_the_bottom_1_eV_of_empty_states_eV": 0.008, "largest_splitting_in_those_filled_states_eV": 0.001, "is_clearly_below_other_sorts_of_order": false, "best_other_order_less_best_altermagnet_meV_per_magnetic_atom": 0.1}, "structure": {"cell": {"a": 12.207, "c": 15.185}, "sites": [["Ba", "6a", 0, 0, 0.25], ["Ba", "18e", 0.3715, 0, 0.25], ["U", "6b", 0, 0, 0], ["S", "36f", 0.027, 0.1923, 0.3955]], "relaxed_in": "r²SCAN+rVV10", "starting_structure": "a guess, made by putting other elements into another crystal's structure, and relaxing or resizing it with learned potentials"}, "ground_state": {"method": "r²SCAN+rVV10", "program": "dft", "energy_above_hull_meV_per_atom": 0, "magnetic_order": "antiferromagnetic", "kind_of_order_is_decided_in_this_method": false}, "notes_on_the_results": {"notes": ["In the calculated order, spins are opposed in all of the U–U pairs at 7.49 Å and in all at 7.59 Å. The real crystal's pattern can be another.", "It is an altermagnet, of g-wave type. No translation or inversion takes one spin's atoms to the other's, but a twofold rotation does. So the two spins' bands are split, with a sign that changes across four surfaces through Γ. Of the orders that were searched, the best that isn't an altermagnet lies within 1 meV per U of it, which is too close to rank. That compares the best order of each sort on the structure and k-points of the search's rougher runs, and so leaves out what each gains by relaxing. An order that alternates from cell to cell is no altermagnet. For each of the 3 distinct ways to double the cell, the one that is most like this order was also run, with no atom moved from this order's own relaxed structure. The lowest of those, which alternates across the (101) planes, lies within 1 meV per U of it, which is too close to rank. The energy that is given for the best other order counts the lowest of the doubled cells too.", "The remaining notes are on the crystal's structure and ground state.", "The magnetic order is undecided, since the lowest states are too close to rank with confidence. The spins lie 7.5 Å or more apart and hardly couple, so they would be paramagnetic at all but the lowest temperatures.", "The gap depends on the order: in r²SCAN+rVV10 and on the same k-points, another state, with a net moment of 2.0 μB per formula unit, has a gap that is 0.11 eV narrower."]}, "run_times": {"this_property": ["r²SCAN+rVV10 single point with band energies (22 atoms, 54 k-points, bands at 125 k-points, spin-polarised): 87 s on 16 vCPUs (Intel Xeon).", "r²SCAN+rVV10 single point, 4 runs (spin-polarised): from 24 s to 80 s (both of those: 44 atoms, 16 k-points) on 16 vCPUs, summing to 3.1 min.", "Together these used 73 vCPU-minutes."]}}